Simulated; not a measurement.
{"formula": "GeSe", "space_group": "Pnma", "property": "a dopant's or impurity's charge states, levels and formation energy", "of": {"defect": "K on Ge's site"}, "series": ["Guests on Ge's site in GeSe (Pnma)", "K on Ge's site in different crystals"], "results": {"r²SCAN+rVV10": {"method": {"name": "r²SCAN+rVV10 supercell at one k-point, searched from several starting structures in PBEsol, corrected for its size, and set against HSE06's band edges", "program": "VASP 6.6.1 for the supercells and the alignment of the band edges, and our DFT code for the host's permittivities, gap in HSE06 and competing phases, with our own scripts for the search, the relaxations and the size correction", "known_error": "As it's run here, 23 levels of single acceptors were 0.20 eV from measured ones on average, or 48% of their mean depth, and mostly too deep. It gave no value for 1 more, which may be the harder ones. The tests of the method as it's run here weren't blind: the calculation, and our rules for which values count, were refined after results on those cases had been seen, though nothing was fitted to them. With earlier builds and no larger supercell, a blind test missed our pass mark on 15 acceptors, whose depths were 0.20 eV from measured ones on average (75% of the mean depth), and mostly too large. Formation energies were checked only for 8 interstitial 3d metals in Si, and were 0.43 eV (16%) from measured ones on average, and mostly too low.", "formation_energies": "They are VASP's, and aren't shifted to our DFT code's, since no repeat in that code gave one. Only one of the host's elements is set by our DFT code's formation energy of the host. VASP's PAW files here are lighter, and on 247 binary compounds such files' formation energies differed from our DFT code's by 2% on average, but by up to 0.6 eV an ion in oxides."}, "values": {"stable_charges": null, "transition_levels": null, "formation_energy_with_fermi_level_at_valence_band_top_eV": null, "formation_energy_with_fermi_level_in_mid_gap_eV": null}}, "HSE06": {"method": {"name": "HSE06 supercell at one k-point, with the atoms relaxed from where r²SCAN+rVV10 left them after a search in PBEsol, and corrected for its size", "program": "Our DFT code, after the semilocal runs in VASP 6.6.1, with our own scripts for the search, the relaxations and the size correction", "known_error": "As it's run here, 22 levels of single acceptors were 0.12 eV from measured ones on average, or 29% of their mean depth. It gave no value for 2 more, which may be the harder ones. The tests of the method as it's run here weren't blind: the calculation, and our rules for which values count, were refined after results on those cases had been seen, though nothing was fitted to them."}, "values": {"stable_charges": null, "transition_levels": null}}, "DD-RSH-CAM": {"method": {"name": "DD-RSH-CAM supercell at one k-point, with the atoms relaxed from where r²SCAN+rVV10 left them after a search in PBEsol, and corrected for its size", "program": "Our DFT code, after the semilocal runs in VASP 6.6.1, with our own scripts for the search, the relaxations and the size correction", "known_error": "As it's run here, 20 levels of single acceptors were 0.53 eV from measured ones on average, or 122% of their mean depth, and mostly too deep. We count that as a miss. It gave no value for 4 more, which may be the harder ones. The tests of the method as it's run here weren't blind: the calculation, and our rules for which values count, were refined after results on those cases had been seen, though nothing was fitted to them."}, "values": {"stable_charges": null, "transition_levels": null}}}, "explaining_quantities": {"about": "These are for the first supercell, and the charges that came out stable, except those whose energy is only an estimate. Each functional relaxes from the last one's structure, and stops once it's predicted to gain under 8 meV more (16 in r²SCAN, after its first step), so distances may be a few hundredths of an Å off its own minimum, or still the last one's. One k-point can split bonds that should be equal, by as much as 6% for a soft centre in a narrow gap, and so a splitting of that size doesn't show a real distortion. A guest's move off its site may be false too. Orbitals are Kohn–Sham ones at the supercell's one k-point, which misses the band edges, and count from that functional's own valence-band top with no correction for the cell's charge, so they aren't transition levels. The nearest atoms needn't all be bonded.", "host_band_edges_on_r²SCAN+rVV10's_structure_with_the_mean_potentials_aligned": {"r²SCAN+rVV10": {"valence_band_top_eV": 0.0, "conduction_band_bottom_eV": 1.02}, "HSE06": {"valence_band_top_eV": -0.15, "conduction_band_bottom_eV": 1.21}}, "r²SCAN+rVV10": {"moments_and_shares": "within VASP's atomic spheres", "nearest_atoms_of_the_replaced_atom_Å": {"Se": [2.54, 2.55, 2.56]}, "by_charge": {"-1": {"is_settled": false, "nearest_atoms_Å": {"Se": [3.13, 3.14, 3.21, 3.24, 3.4, 3.6], "Ge": [3.16, 3.19, 3.85, 3.85]}, "guest_off_its_site_Å": 0.63, "largest_move_of_a_host_atom_Å": 0.44, "the_cell's_moment_μB": 0, "highest_filled_orbital": {"eV": -0.08, "percent_on_the_guest": 0}, "lowest_empty_orbital": {"eV": 1.43, "percent_on_the_guest": 0}}}}, "HSE06": {"moments_and_shares": "Hirshfeld's and Voronoi's, in our DFT code", "nearest_atoms_of_the_replaced_atom_Å": {"Se": [2.53, 2.55, 2.56]}, "by_charge": {"-1": {"is_settled": false, "nearest_atoms_Å": {"Se": [3.12, 3.14, 3.23, 3.26, 3.44, 3.69], "Ge": [3.22, 3.24, 3.85]}, "guest_off_its_site_Å": 0.56, "largest_move_of_a_host_atom_Å": 0.41, "the_cell's_moment_μB": 0, "highest_filled_orbital": {"eV": -0.09, "percent_on_the_guest": 0}, "lowest_empty_orbital": {"eV": 1.79, "percent_on_the_guest": 0}}}}, "DD-RSH-CAM": {"moments_and_shares": "Hirshfeld's and Voronoi's, in our DFT code", "nearest_atoms_of_the_replaced_atom_Å": {"Se": [2.54, 2.56, 2.56]}, "by_charge": {"-1": {"is_settled": false, "nearest_atoms_Å": {"Se": [3.11, 3.13, 3.23, 3.26, 3.44, 3.7], "Ge": [3.22, 3.24]}, "guest_off_its_site_Å": 0.55, "largest_move_of_a_host_atom_Å": 0.42, "the_cell's_moment_μB": 0, "highest_filled_orbital": {"eV": -0.08, "percent_on_the_guest": 0}, "lowest_empty_orbital": {"eV": 1.73, "percent_on_the_guest": 0}}}}}, "structure": {"host": {"relaxed_in": "r²SCAN+rVV10", "relaxed_by": "our DFT code", "cell": {"a": 10.967, "b": 3.797, "c": 4.549}, "sites": [["Ge", "4c", 0.1245, 0.25, 0.1161], ["Se", "4c", 0.3517, 0.25, 0.9891]], "starting_structure": "a measured one from the Crystallography Open Database"}, "defect_in_r²SCAN+rVV10": {"supercell_vectors_Å": [[0.0, -3.797, -9.098], [0.0, -11.391, 0.0], [-10.967, 0.0, -4.549]], "the_16_nearest_atoms_from_the_guest_by_charge_Å": {"-1, not settled": [["Se", 3.09, 0.0, -0.17], ["Se", 0.72, -1.98, 2.31], ["Se", 0.82, 1.99, 2.29], ["Ge", -2.45, 1.89, -0.63], ["Ge", -2.43, -1.96, -0.62], ["Se", 0.8, 1.91, -2.44], ["Se", 0.85, -1.9, -2.48], ["Se", -2.51, -0.03, 2.3], ["Se", -2.81, -0.05, -2.25], ["Ge", 0.49, 3.77, 0.6], ["Ge", 0.41, -3.78, 0.62], ["Ge", 3.28, 1.91, -1.81], ["Ge", 0.54, -0.01, -4.19], ["Ge", 3.33, -1.88, -1.8], ["Ge", 3.18, -1.89, 2.73], ["Ge", 3.23, 1.96, 2.77]]}}}, "notes": {"on all the methods": ["Charges from +1 to −1 were calculated, in a supercell of 48 atoms whose images lie 9.9 Å apart. There, at one mean-value k-point, away from Γ, VASP relaxed eleven defect structures with PBEsol, and then, with r²SCAN+rVV10, the best at each charge that the defect held. A relaxation stops, often at its first step in the second functional, once it is predicted to gain under 4 meV more in the first or 8 meV in the second (16 after its first step), and that gain is counted. One that runs out of steps may have up to 50 meV left. The size correction (after Kumagai and Oba) uses a static permittivity of 17 to 22 by axis.", "At a charge of +1 at least one starting structure didn't settle, or moved atoms too far out for this cell, and is left out.", "Only the nearest neighbours are listed, so longer bonds may be left out.", "Every value leaves out spin–orbit coupling, which in r²SCAN+rVV10 narrows the host's gap by 0.02 eV (2%).", "The host was relaxed with its symmetry kept. On a coarser k-mesh that both codes took, VASP's gap with the supercell's PAW files differs from our DFT code's in HSE06 by −0.004 eV (−0.3%), and in DD-RSH-CAM by +0.037 eV (+2.8%).", "DD-RSH-CAM's share of exact exchange comes from the electronic permittivity in r²SCAN, and wasn't made self-consistent. Fitted to the screening in the random-phase approximation on r²SCAN's bands, its inverse range is 1.23 Å⁻¹.", "The search can miss a lower structure. In the quickest 59 settled defects of a random sample, twelve further random starting structures at each charge that they held lowered the least energy at some Fermi level by over 0.1 eV in 8, in r²SCAN's first supercell, and by up to 1.3 eV (26% of that gap). This record's search had no such random structures.", "These energies are the first supercell's alone, at one k-point. ", "To scale any error here, 0.1 eV is 7.4% of this crystal's gap in HSE06. The tests and other runs of ours that the methods' notes cite mostly used earlier builds of the programs."], "on r²SCAN+rVV10": ["The band edges are HSE06's, by our DFT code, 1.4 eV apart, with the top placed by VASP. Aligned by the mean electrostatic potential, HSE06's valence-band top lies 0.15 eV below r²SCAN+rVV10's, and its conduction-band bottom 0.19 eV above r²SCAN+rVV10's, whose gap is 1.02 eV with the supercell's settings. Unless it is said below, a deep level stays put while those edges move, so its depth changes by that edge's shift.", "The defect's levels aren't settled, since at a charge of +1 a rearrangement reached the far half of the cell. Started from the same rearrangement, the perfect supercell gains nothing that matters in PBEsol, so the rearrangement is the defect's own, and reaches too far for this cell.", "The study goes on without counting those runs of the defect, so none of the numbers below is settled. That leaves no calculated state at a charge of +1, though one there may be stable. It may lie far lower, so any formation energy below may be far too high, and any charge beyond those that were calculated is a guess. As the Fermi level rises through the gap, the defect's charge goes from 0 to −1. (0/−1) is shallow: no deeper state of its hole was found, and a hydrogen-like model with a calculated band mass of 1.2 free-electron masses binds it by roughly 0.044 eV.", "Formation energy, not settled: 0.64 eV with the Fermi level in mid-gap (1.27 eV at the valence-band top and −0.04 eV at the conduction-band bottom), under the conditions of growth that favour the defect most, with chemical potentials, counted from the elements at 0 K, of −2.56 eV for K and 0.00 eV for Ge, in equilibrium with elemental Ge, solid GeSe₂ from the Materials Project and solid KGe₂Se₄ (structure by analogy). Where the energy is below zero, the defect would form until it had moved the Fermi level. These energies put the crystal 12 meV per atom above its competing phases of other formulas, which is within the functional's error, so it is taken as level with them, which narrows the chemical potentials' range or fixes them.", "These further numbers aren't settled. A state at a charge of +1 isn't counted, since a rearrangement reached the far half of the cell, and some of the charge is in a band. If it is counted, then by r²SCAN+rVV10's own states, at +1 and −1, the uncounted state at a charge of +1 misses being stable by 0.06 eV. A carrier in a wide orbital is counted from its band edge there, and moves with it from r²SCAN to HSE06. The energy of so spread a hole depends on the cell. At its one k-point, the perfect crystal's highest filled level lies 0.17 eV below the valence-band top.", "The chemical potentials rest on energies at 0 K in r²SCAN+rVV10, by our DFT code, of the elements, the host and any competing phases, each relaxed within its symmetry and searched for lower magnetic states in small cells. Those phases were picked from lists of known and predicted crystals by earlier calculations and learned potentials' estimates, so one may have been missed. Unmeasured cells that seem to be only the host with a little of the guest weren't counted."], "on HSE06": ["The defect's levels aren't settled, since at a charge of +1 a rearrangement reached the far half of the cell. Started from the same rearrangement, the perfect supercell gains nothing that matters in PBEsol, so the rearrangement is the defect's own, and reaches too far for this cell. The study goes on without counting those runs of the defect, so none of the numbers below is settled. That leaves no calculated state at a charge of +1, though one there may be stable. It may lie far lower, so any formation energy below may be far too high, and any charge beyond those that were calculated is a guess.", "Our DFT code then relaxed the perfect cell and three of the defect's structures in HSE06, on the same lattice but without dispersion forces. The perfect cell's atoms moved by up to 0.01 Å, which gained 0.01 eV, and the defect's structures were given the same moves beforehand. The valence-band top and the gap of 1.37 eV are HSE06's by our DFT code for the crystal's own cell, whose atoms were relaxed likewise, but on a k-mesh and with its symmetry kept. That widened the gap by 0.01 eV.", "At each structure's end our DFT code searched for a lower electronic state, with the net spin free. The atoms were held in that search, so it can miss a state that is lower only once they have moved. For the states that count it found none more than 0.03 eV lower.", "As the Fermi level rises through the gap, the defect's charge goes from 0 to −1. (0/−1) is shallow: no deeper state of its hole was found, and a hydrogen-like model with a calculated band mass of 1.2 free-electron masses binds it by roughly 0.044 eV.", "Counting from the valence-band top, the study from r²SCAN+rVV10's energies, in HSE06's gap of 1.36 eV on r²SCAN's structure, has (0/−1) shallow, about 0.044 eV from the valence-band top by a hydrogen-like model.", "In HSE06 some of the charge is in a band at a charge of 0, so that state is left out.", "The defect's own relaxation in HSE06 gained 0.02 eV at −1.", "These further numbers aren't settled. A state at a charge of +1 isn't counted, since a rearrangement reached the far half of the cell before the hybrid's own relaxation, and some of the charge is in a band. A state at a charge of 0 isn't counted, since some of the charge is in a band. If they are counted, then by HSE06's own states, at +1, 0 and −1, (+1/0) lies 0.05 eV above the valence-band top, and (0/−1) lies 0.13 eV above the valence-band top. The energy of so spread a hole depends on the cell. At its one k-point, the perfect crystal's highest filled level lies 0.16 eV below the valence-band top, and the hole gains up to 0.12 eV by exchange with itself."], "on DD-RSH-CAM": ["The defect's levels aren't settled, since at a charge of +1 a rearrangement reached the far half of the cell. Started from the same rearrangement, the perfect supercell gains nothing that matters in PBEsol, so the rearrangement is the defect's own, and reaches too far for this cell. The study goes on without counting those runs of the defect, so none of the numbers below is settled. That leaves no calculated state at a charge of +1, though one there may be stable. It may lie far lower, so any formation energy below may be far too high, and any charge beyond those that were calculated is a guess.", "Our DFT code then relaxed the perfect cell and three of the defect's structures in DD-RSH-CAM, on the same lattice but without dispersion forces. The perfect cell's atoms moved by up to 0.01 Å, which gained 0.00 eV, and the defect's structures were given the same moves beforehand. The valence-band top and the gap of 1.31 eV are DD-RSH-CAM's by our DFT code for the crystal's own cell, whose atoms were relaxed likewise, but on a k-mesh and with its symmetry kept. That hardly changed the gap. DD-RSH-CAM's share of exact exchange falls from 100% at short range to 8% at long range, which is the inverse of the crystal's electronic permittivity, and is half way between at 0.4 Å.", "At each structure's end our DFT code searched for a lower electronic state, with the net spin free. The atoms were held in that search, so it can miss a state that is lower only once they have moved. For the states that count it found none more than 0.03 eV lower.", "As the Fermi level rises through the gap, the defect's charge goes from 0 to −1. (0/−1) is shallow: no deeper state of its hole was found, and a hydrogen-like model with a calculated band mass of 1.2 free-electron masses binds it by roughly 0.044 eV.", "Counting from the valence-band top, the study from r²SCAN+rVV10's energies, in HSE06's gap of 1.4 eV, has (0/−1) shallow, about 0.044 eV from the valence-band top by a hydrogen-like model.", "In DD-RSH-CAM some of the charge is in a band at a charge of 0, so that state is left out.", "The defect's own relaxation in DD-RSH-CAM gained 0.02 eV at −1.", "These further numbers aren't settled. A state at a charge of +1 isn't counted, since a rearrangement reached the far half of the cell before the hybrid's own relaxation, and some of the charge is in a band. A state at a charge of 0 isn't counted, since some of the charge is in a band. If they are counted, then by DD-RSH-CAM's own states, at +1, 0 and −1, (+1/0) lies 0.11 eV above the valence-band top, and (0/−1) lies 0.16 eV above the valence-band top. The energy of so spread a hole depends on the cell. At its one k-point, the perfect crystal's highest filled level lies 0.15 eV below the valence-band top, and the hole gains up to 0.14 eV by exchange with itself."]}, "run_times": ["HSE06 single point, with a search for lower states, in our DFT code (48 atoms): 141 s on 8 vCPUs (AMD EPYC).", "HSE06 relaxation, with a search for lower states, in our DFT code, 4 runs (48 atoms): 84 to 448 s each on 8 vCPUs (AMD EPYC, Intel Xeon).", "HSE06 band edges of the host in our DFT code (8 atoms): 8 s on 16 vCPUs (AMD EPYC).", "HSE06 relaxation of the host's own cell in our DFT code (8 atoms): 38 s on 8 vCPUs (Intel Xeon).", "HSE06 band edges of the host in our DFT code (8 atoms): 20 s on 8 vCPUs (AMD EPYC).", "DD-RSH-CAM single point, with a search for lower states, in our DFT code (48 atoms): 209 s on 8 vCPUs (AMD EPYC).", "DD-RSH-CAM relaxation, with a search for lower states, in our DFT code, 4 runs (48 atoms): 121 to 1,040 s each on 8 vCPUs (AMD EPYC, Intel Xeon).", "DD-RSH-CAM band edges of the host in our DFT code (8 atoms): 10 s on 16 vCPUs (AMD EPYC).", "DD-RSH-CAM relaxation of the host's own cell in our DFT code (8 atoms): 96 s on 8 vCPUs (Intel Xeon).", "DD-RSH-CAM band edges of the host in our DFT code (8 atoms): 53 s on 8 vCPUs (Intel Xeon)."]}